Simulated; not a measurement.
{"formula": "SbP", "space_group": "C2", "property": "relaxed structure and formation energy", "method": {"name": "r²SCAN+rVV10", "program": "dft", "known_error": "On layered crystals in our tests, it missed measured formation enthalpies by 0.08 eV per atom and volumes by 1.9% on average. Its competing phases and elements may have used any of our builds. Put on one zero, their energies agreed within 0.13 meV per atom in nine of ten, but about one magnetic run in fifty ended in another state."}, "notes": ["A learned potential took the relaxation's first steps, and DFT finished it. No distortion of lower symmetry was looked for, except any that an order of spins or orbitals brings, so the crystal may be unstable against one.", "The values with spin–orbit coupling rest on a further run, with no atom moved. All the others leave it out.", "The hull is built from a list of measured and predicted phases of these elements, in the same method. Most of those were relaxed by a learned potential and then loosely by DFT, which in a few left the potential's cell as it was.", "The states at the Fermi level are averaged over about 0.1 eV."], "values": {"formation_energy_eV_per_atom": 0.146, "energy_above_hull_meV_per_atom": 146, "cohesive_energy_eV_per_atom": 3.03, "band_gap_eV": 0.0, "states_at_fermi_level_per_eV_per_atom": 0.21, "unenhanced_sommerfeld_coefficient_mJ_per_K2_per_mol_of_atoms": 0.49, "density_g_per_cm3": 4.67, "volume_Å3_per_atom": 27.15, "magnetic_order": "none", "formation_energy_with_spin_orbit_eV_per_atom": 0.148, "band_gap_with_spin_orbit_eV": 0.0, "states_at_fermi_level_with_spin_orbit_per_eV_per_atom": 0.21, "dimensions_of_bonding": 2, "is_polar": true, "nearest_neighbours_Å": {"P–P": 2.19, "Sb–P": 2.62}, "neighbours": {"Sb": "2 P at 2.62 and 3.29 Å and 3 Sb (1 at 2.88 and 2 at 3.20 Å) [2 more P at 3.74 to 3.80 Å]", "P": "2 P at 2.19 Å (94° apart) and 2 Sb at 2.62 and 3.29 Å"}, "lowest_mixture_of_other_formulas": [{"formula": "P", "share_of_atoms": 0.5}, {"formula": "Sb", "share_of_atoms": 0.5}], "energy_above_that_mixture_meV_per_atom": 146}, "structure": {"cell": {"a": 6.254, "b": 11.179, "c": 3.195, "beta": 103.55}, "sites": [["Sb", "4c", 0.2366, 0, 0.1054], ["P", "4c", 0.1234, 0.7211, 0.8066]], "relaxed_in": "r²SCAN+rVV10", "before_relaxation": {"source": "a calculated one from the Alexandria database", "space_group": "C2", "cell": {"a": 6.37, "b": 11.081, "c": 3.232, "beta": 104.57}, "sites": [["Sb", "4c", 0.2354, 0, 0.0985], ["P", "4c", 0.1217, 0.7269, 0.8107]]}}, "notes_on_the_results": {"notes": ["The strongest bonds, judged by their lengths, form layers, and the shortest contact between those is Sb–P at 3.29 Å.", "The formation energy is relative to rhombohedral Sb and black P (measured enthalpies usually start from red P or else from white P, which lies higher).", "Another structure of this formula, one built by analogy with a form of SbAs, in space group R3m, lies 65 meV per atom below the crystal. That structure has a formation energy of 0.080 eV per atom and 23.2 Å³ per atom, and is listed with 2 atoms in its primitive cell. On its own mesh of k-points, that structure's gap is zero in r²SCAN+rVV10.", "No moments survive from a start with parallel spins."]}, "run_times": {"relaxation_and_ground_state": ["The learned potential PET-MAD, first guess at the structure, which DFT may not use (4 atoms): 11 s on 4 vCPUs (AMD EPYC).", "r²SCAN+rVV10 single point, 3 runs (4 atoms): from 8 s (72 k-points, spin-polarised) to 19 s (320 k-points, spin-polarised, light settings) on 4 vCPUs (Intel Xeon), summing to 39 s.", "r²SCAN+rVV10 relaxation, 2 runs (4 atoms): 16 s (360 k-points, 10 steps) and 34 s (2,299 k-points, 8 steps) on 16 vCPUs (Intel Xeon).", "r²SCAN+rVV10 single point with band energies (4 atoms, 400 k-points, bands at 635 k-points): 11 s on 16 vCPUs (Intel Xeon).", "r²SCAN+rVV10 single point with density of states (4 atoms, 1,377 k-points): 18 s on 16 vCPUs (Intel Xeon).", "r²SCAN+rVV10+SOC single point with density of states (4 atoms, 1,377 k-points): 51 s on 16 vCPUs (Intel Xeon).", "Together these used 38 vCPU-minutes."]}}